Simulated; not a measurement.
{"formula": "BaTiO3", "space_group": "Amm2", "property": "point defect", "of": {"defect": "interstitial Ti"}, "method": {"name": "r²SCAN supercell at one k-point, searched from several starting structures in PBEsol, relaxed in VASP, given its energies by single points in our DFT code, corrected for its size, and set against HSE06's band edges, with VASP's changes of energy in a larger supercell of 130 atoms", "program": "VASP 6.6.1 for the supercells' structures, with our DFT code for their energies, our DFT code for the band edges and the permittivity, and pydefect 0.10.1 for the correction", "known_error": "This sort of defect wasn't checked systematically, but donors' levels deeper than 0.1 eV were 0.4 eV from measured ones on average, and anion vacancies' 0.6 eV; formation energies were 0.5 eV off for Schottky and Frenkel pairs, nearly all in halides, and a like calculation of neutral oxygen vacancies was 0.8 eV off; those tests had no larger supercell. All those tests but the oxygen vacancies' had VASP's energies for the supercells, and not our DFT code's. The cells weren't relaxed again in our DFT code, which would usually change the energies only slightly. A capture's relaxation and emission peak are more sensitive to that."}, "notes": ["Charges from +4 to +2 were calculated, in a supercell of 60 atoms whose images lie 9.8 Å apart. There, at one mean-value k-point, away from Γ, VASP relaxed 17 defect structures with PBEsol, and then, with r²SCAN, the best at each charge that the defect held. A relaxation stops, often at its first step in the second functional, once it is predicted to gain under 4 meV more in the first or 8 meV in the second, and that gain is counted. One that runs out of steps may have up to 50 meV left. The size correction (after Kumagai and Oba) uses a static permittivity taken as 22 to over 200 by axis. In our DFT code's perturbation theory with r²SCAN a polar vibration is imaginary, at 74i cm⁻¹, so the crystal has no static permittivity of its own, and that vibration is taken as real and very soft.", "Where Ti has a partly filled d or f shell, its levels are less sure, since r²SCAN misplaces such a shell.", "The remaining notes are on the crystal's structure and ground state.", "The gap in r²SCAN is typically 20 to 30% too narrow, by our tests."], "caution": "Some of these results are doubtful; see the notes after them.", "values": {"host_band_gap_eV": 3.75, "stable_charges": [4, 3, 2, 1], "further_charges_may_be_stable": true, "transition_levels": [{"charges": "+4/+3", "above_valence_band_eV": 2.5, "below_conduction_band_eV": 1.24}, {"charges": "+3/+2", "above_valence_band_eV": 3.72, "below_conduction_band_eV": 0.03}, {"charges": "+2/+1", "above_valence_band_eV": null, "below_conduction_band_eV": null}], "formation_energy_with_fermi_level_at_valence_band_top_eV": {"+4": -8.58, "+3": -6.08, "+2": -2.36, "+1": null}, "formation_energy_with_fermi_level_in_mid_gap_eV": -1.09, "growth_for_these_energies": {"favours_the_defect": "most", "chemical_potentials_from_elements_at_0_K_eV": {"Ti": -0.27}, "in_equilibrium_with": ["solid Ti₂O from the Materials Project", "solid Ba₂TiO₄ from the Materials Project"]}, "opposite_growth": {"chemical_potentials_from_elements_at_0_K_eV": {"Ti": -8.88}, "in_equilibrium_with": ["O₂ gas at 1000 K and 1 bar", "solid Ba₂TiO₄ from the Materials Project"], "adds_to_formation_energy_eV": 8.61}, "unpaired_electrons": {"+4": 0, "+3": 1, "+2": 0}, "capture_of_a_carrier": {"charge_before": 3, "captures": "hole", "zero_phonon_line_eV": 2.5, "relaxation_energy_eV": 0.69, "mean_phonon_energy_meV": null, "huang_rhys_factor": null, "classical_barrier_to_nonradiative_capture_eV": null, "emission_peak_if_radiative_eV": 1.81, "emission_width_at_300_K_eV": 0.56}}, "structure": {"cell": {"a": 3.963, "b": 5.716, "c": 5.749}, "sites": [["Ba", "2a", 0, 0, 0], ["Ti", "2b", 0.5, 0, 0.4844], ["O", "2a", 0, 0, 0.5181], ["O", "4e", 0.5, 0.243, 0.2713]], "relaxed_in": "r²SCAN", "starting_structure": "a measured one from the Crystallography Open Database"}, "ground_state": {"method": "r²SCAN", "program": "our DFT code", "energy_above_hull_meV_per_atom": 0, "magnetic_order": "none"}, "notes_on_the_results": {"notes": ["By its imaginary polar vibration the perfect crystal would distort at 0 K, and these numbers are for the undistorted form.", "Aligned by the mean electrostatic potential, HSE06's valence-band top lies 0.71 eV below r²SCAN's, and its conduction-band bottom 0.42 eV above r²SCAN's, whose gap is 2.62 eV with the supercell's settings. Unless it is said below, a deep level stays put while those edges move, so its depth changes by that edge's shift.", "The formation energies and levels are from single points in our DFT code with r²SCAN, at the same k-point, on the structures that VASP relaxed: the perfect cell's and the defect's at charges of +4, +3 and +2. The elements' energies are our DFT code's too, as the chemical potentials are. The structures, the spins, the orbitals that decide which states count, the band masses, the changes in the larger supercell and the relaxation that follows a capture are VASP's. So are r²SCAN's own gap and band edges above, and the energy by which the perfect crystal traps a carrier, which therefore compares only roughly with the energies here.", "With r²SCAN, VASP also relaxed the states that are stable or nearly so in a larger supercell, of 130 atoms whose images lie 12.6 Å apart, and corrected them likewise. That changed their energies by +0.02 eV at +4, +0.04 eV at +3 and −0.30 eV at +2. The results include those changes, while the structures, the relaxation that follows a capture and any other state's energy are the first cell's. Counting from the valence-band top, the first cell alone gave (+4/+3) at 2.48 eV; (+3/+2) not settled; (+2/+1) not settled; (+1/0) not settled.", "The level (+2/+1) isn't settled: at a charge of +1, its electron might trap itself in so polar a crystal, and no distortion that would trap it was calculated. It isn't known whether the defect can turn negative.", "At a charge of +4, it has 5 O at 1.79 to 2.16 Å, and one O atom has moved 0.8 Å towards it. At a charge of +3, with one unpaired electron and 70% of the atoms' spin on one Ti, it has 4 O at 1.91 Å. At a charge of +2, it has 3 O at 1.84 to 2.03 Å.", "From its element at 0 K, whatever else that would form, it costs 0.27 eV less.", "At a charge of +3 the defect can capture a hole from the valence-band top, which frees 2.50 eV. The atoms then rearrange, by 25.2 amu^½ Å in mass-weighted distance, and give 0.69 eV to phonons, so the emission peaks at 1.81 eV. Of that relaxation, 0.43 eV is the correction for the cell's size, mostly for the ions' polarisation beyond it. The motion and its forces are only those within the cell. An atom moves by 1.5 Å or more, so that distance is too long if a like site lies nearer. By the forces that set off that motion, the phonons' mean energy is 72 meV, and so the Huang–Rhys factor is 9.6. That makes the band 0.53 eV wide at half its height in the cold, and 0.56 eV at 300 K. The two states' parabolas cross 1.2 eV up, which is the classical barrier to capture without light. Any error in HSE06's gap passes into these energies. One pair of parabolas doesn't describe so long a move, so the phonons' energy, the Huang–Rhys factor and the barrier can't be trusted. The hole is taken from its band's edge, though by this method it first traps itself in this crystal, by 0.31 eV, which would lower the zero-phonon line by as much. In our tests in GaN, this method's emission peaks were 0.15 to 0.9 eV too low.", "These further numbers aren't settled. With a calculated band mass of 0.84 free-electron masses, a hydrogen-like model would bind the electron at a charge of +1 by roughly 0.012 eV.", "Whether a charge more negative than +1 is stable isn't known, since that turns on an energy that this method can't give.", "These numbers aren't settled, and are only for information. With the Fermi level at the valence-band top, the formation energy came out at 1.38 eV or less at a charge of +1 and 5.12 eV or less at 0. A bound isn't a run's energy, but that of the next charge with a weakly bound carrier added.", "O₂ is taken as no richer than at 1000 K and 1 bar, and all else is at 0 K. With the Fermi level less than 2.14 eV above the valence-band top its energy is below zero, so it would form until it had pushed the Fermi level back.", "The level (+3/+2) lies inside r²SCAN's own conduction band, and would leave the gap if it moved with that edge to HSE06's. Each charge's spin was chosen in PBEsol, at a k-point that splits degenerate levels, so a higher one may be the true one. Only its likeliest places were calculated, so a lower one may have been missed. Only the nearest neighbours are listed, so longer bonds may be left out. In such a compound of Ti, HSE06's gap may be too wide as well as too narrow, and the levels' depths err with it. The edges' error also passes into the formation energies of charged states, and of those with a shallow or localised carrier."]}, "run_times": {"this_property": ["Our DFT code, r²SCAN single point, 6 runs: from 5 s (5 atoms, 128 k-points) to 2.3 min (61 atoms, 1 k-point, spin-polarised, charged cell) on 4 vCPUs, summing to 4.5 min.", "Our DFT code, HSE06 single point with band energies (5 atoms, 128 k-points, bands at 1 k-point): 14 s on 16 vCPUs (AMD EPYC).", "Our DFT code, r²SCAN single point with band energies (5 atoms, 250 k-points, bands at 4 k-points): 5 s on 4 vCPUs (AMD EPYC).", "Our DFT code, r²SCAN DFPT Γ-point phonons, permittivity and Born charges with their ground state (5 atoms, 128 k-points, further k-points of its own for the field's response): 18 s on 4 vCPUs (AMD EPYC).", "pydefect, finite-size charge corrections, 25 runs: 2 to 3 s each on 4 vCPUs, summing to 69 s.", "Its runs, timed or not, include those on the perfect crystal, and any on an element, but not those behind its hull of competing phases."]}}